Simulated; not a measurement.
{"formula": "K2NaMgBr5", "space_group": "Cmc2_1", "property": "orbital make-up of the electronic states", "method": {"name": "r²SCAN+rVV10, with Löwdin's projections of the states", "program": "our DFT code", "known_error": "In our tests on 61 crystals, our DFT code and VASP agreed within 0.05 eV on a centre and 1 point on a share nine times in ten, but another choice of orbitals often changes a share by 10 to 60% of itself, and typically moves a centre by 0.1 eV, or by 0.3 for an early metal's d and 0.7 for a metal's p."}, "notes": ["Our DFT code projects the states on free atoms' orbitals, made orthogonal by Löwdin's method, and our own script averages over energy, so counts and shares are approximate.", "A shell's centre is the mean energy of the middle 80% of its filled states, over all its element's atoms, and its marks are the means around their 10% and 90% points. Its count includes its share of the bonds, so a formally empty shell has one too.", "Energies are from the valence-band top, and states are counted down to −17 eV. A shell may have gaps between its marks, so its centre is a mean and needn't be a level. Weight in a distant band can pull a mark far out, and the centre too.", "The shares of the highest filled and the lowest empty state are means over any states that are degenerate with them. Those within 0.3 eV can differ, since a flatter band nearby can outweigh that state.", "These states are calculated without spin–orbit coupling, which would split Br 4p.", "The remaining notes are on the crystal's structure and ground state.", "The gap of a halide in r²SCAN+rVV10 is typically 25 to 35% too narrow, by our tests."], "caution": "Some of these results are doubtful; see the notes after them.", "values": {"filled_shells": {"K 3p": {"electrons_per_atom": 6.0, "centre_eV": -11.75, "lower_mark_eV": -11.9, "upper_mark_eV": -11.6}, "Br 4p": {"electrons_per_atom": 5.7, "centre_eV": -1.15, "lower_mark_eV": -2.5, "upper_mark_eV": -0.2}}, "shares_within_0.3_eV_of_the_valence_band_top_percent": {"Br 4p": 99, "the rest": 1}, "shares_within_0.3_eV_of_the_conduction_band_bottom_percent": {"Br 4p": 7, "the rest": 93}, "shares_of_the_highest_filled_state_percent": {"Br 4p": 99, "the rest": 1}, "shares_of_the_lowest_empty_state_percent": {"Br 4p": 4, "the rest": 96}}, "structure": {"cell": {"a": 4.317, "b": 18.042, "c": 13.706}, "sites": [["K", "4a", 0, 0.1096, 0], ["K", "4a", 0, 0.1522, 0.3787], ["Na", "4a", 0, 0.2131, 0.6687], ["Mg", "4a", 0, 0.4739, 0.2456], ["Br", "4a", 0, 0.0471, 0.6473], ["Br", "4a", 0, 0.2822, 0.0298], ["Br", "4a", 0, 0.3316, 0.31], ["Br", "4a", 0, 0.3791, 0.6906], ["Br", "4a", 0, 0.4848, 0.9202]], "relaxed_in": "r²SCAN+rVV10", "starting_structure": "a calculated one from the Alexandria database"}, "ground_state": {"method": "r²SCAN+rVV10", "program": "our DFT code", "energy_above_hull_meV_per_atom": 30, "magnetic_order": "none"}, "notes_on_the_results": {"notes": ["The highest energy at which K 3p holds most of the states is −11.55 eV, and the next band begins 7.90 eV above that.", "The rest of the states lies in shells that aren't named, such as most elements' outer s, or in no orbital, as between the atoms. At the conduction-band bottom it is so large that the named shells are a poor description. Most metals' empty p shells aren't projected on, so their neighbours' counts and shares take in part of that weight."]}, "run_times": {"this_property": ["Our DFT code, r²SCAN+rVV10 single point with density of states (18 atoms, 108 k-points, 676-point k-mesh for the density of states): 2.7 min on 16 vCPUs (Intel Xeon)."]}}